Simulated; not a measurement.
{"material": "P6/mmm HfB₂(10-11) on P-3m1 Sb₂Te(0001)", "family": "joints between two conductors", "design": {"substrate": "Sb2Te", "film": "HfB2", "fit": 1}, "method": "One abrupt interface between two stoichiometric slabs in vacuum, at 0 K, with the film strained to the substrate. Indices are on the axes of each space group's standard setting. Each crystal was relaxed beforehand in r²SCAN+rVV10 in VASP. The learned potential PET-MAD ranked its faces and endings, and with D3 chose the arrangement, and but for magnetic metals and some other magnets set the film's thinning and inner displacements and each slab's far face, which DFT holds as they are. r²SCAN+rVV10 in our DFT code (PAW, 480 eV, dipole correction) relaxed up to 6 Å on each side of the interface, and the same atoms of each slab alone, for up to three pairs of endings. The values are those of the pair with the highest work of separation less the cost of its two cuts, which is the potential's less what the bare slabs gain in DFT.", "check_against_measurements": {"summary": "The works were compared with published values for 30 pairs. The 6 pairs of solid elements, whose values rest on estimated surface energies, were 0.27 J/m² off (root mean square), but the 24 of a metal on a carbide, nitride or boride, mostly measured as liquid drops and then raised by 28% (the median by which the solid metals' calculated surface energies exceed their liquids' measured surface tensions), were 1.3 J/m² too high on average, and their differences hardly beat predicting none (1.15 against 1.26 J/m²). The work functions of 41 faces, nearly all of elements, were 0.31 eV off, and 0.11 eV too low on average. Works between other compounds, and the distance, are unchecked. About a fifth of the library was added after this comparison: most of its magnets, ordered alloys and semimetals, every crystal of over 24 atoms, and those with Pr, Nd or a noble gas.", "properties": {"work of separation": {"bar": "missed, with an error in a change of 1.18 J/m², against a bar of 0.45 and 1.44 for predicting no change", "least_change_taken_as_resolved": "1.45 J/m²"}, "contact potential": {"bar": "missed, with an error in a change of 0.41 eV, against a bar of 0.30 and 0.82 for predicting no change", "least_change_taken_as_resolved": "0.45 eV"}}}, "warnings": ["Nothing tests how far the two crystals would react in time, or whether this interface could be grown. Other faces, endings or oxygen contents can give very different values."], "caution": "Some of these results are doubtful; see the notes after them.", "substrate": {"formula": "Sb2Te", "space_group": "P-3m1", "lattice_lengths_A": [4.316, 4.316, 17.768], "face": "(0001)", "cells_in_the_ending": 1, "outer_planes_before_relaxing": "Sb, Sb at 1.5 Å", "on_the_relaxed_bare_face": "each element's outermost atom lies at a depth of 0.0 Å for Sb and 7.9 Å for Te", "bare_work_function_eV": 4.34}, "film": {"formula": "HfB2", "space_group": "P6/mmm", "lattice_lengths_A": [3.133, 3.133, 3.475], "face": "(10-11)", "cells_in_the_ending": 1, "outer_planes_before_relaxing": "B, Hf at 0.4 Å, B at 0.7 Å, B at 2.1 Å", "on_the_relaxed_bare_face": "each element's outermost atom lies at a depth of 0.0 Å for B and 0.2 Å for Hf", "note": "The lattice lengths are the unstrained crystal's, and the bare levels the strained film's.", "bare_work_function_eV": 4.28}, "fit": "5 cells of HfB₂(10-11) on 4 of Sb₂Te(0001), with [4-51-3] along [11-20], in 64.5 Å² and 126 atoms; the film is strained by −2.1% and −4.6% in the plane and +0.7% along its normal", "values": {"work_of_separation_J_per_m2": 1.02, "shortest_distance_across_A": 2.42, "contact_potential_eV": -0.07}, "standard_errors": {"contact_potential_eV": 0.07}, "definitions": {"work_of_separation_J_per_m2": "The energy to part the interface into two relaxed slabs, with the film still strained.", "shortest_distance_across_A": "The shortest distance between an atom of the substrate and one of the film.", "contact_potential_eV": "The film's work function less the substrate's, on the bare faces that join.", "standard_errors": "Rough allowances for tied endings, a field in a slab, charge in r²SCAN's bands or a semimetal's gap on the k-mesh. They aren't statistical, and leave out the method's own error."}, "search": ["the learned potential PET-MAD, with D3's dispersion, relaxed 32 placings of 2 pairs of endings, and has a work of separation of 1.58 J/m² for this one", "Sb₂Te ends, before relaxing and in one cell of its face, in Sb, Sb at 1.5 Å", "HfB₂ ends, before relaxing and in one cell of its face, in B, Hf at 0.4 Å, B at 0.7 Å, B at 2.1 Å"], "other_endings": ["in the same DFT with Sb₂Te ending in Te, Sb at 1.7 Å, which ranks 0.15 J/m² behind: contact potential −0.13 eV and work of separation 0.88 J/m², with a bare work function of 4.41 eV for Sb₂Te and B–Te nearest across (its joined cell's furthest atom, of Te, moved 0.41 Å)"], "bonding": "shortest distance across 2.42 Å (B–Sb, the film's atom first); contacts within 1.17 times their covalent radii and 0.7 Å of both atoms' shortest: B–Sb 7.7 per nm² at 2.42–2.56 Å, Hf–Sb 7.7 per nm² at 2.89–3.11 Å", "structure": {"cell_A": [[8.631, 0.0, 0.0], [-4.316, 7.475, 0.0], [0.0, 0.0, 43.2]], "symbols": "Te Sb Te Sb Te Sb Sb Sb Sb Te Sb Te Sb Te Sb Sb Sb Sb Te Sb Te Sb Te Sb Sb Sb Sb Te Sb Te Sb Te Sb Sb Sb Sb B Hf B B Hf B B Hf B B Hf B B Hf B B Hf B B Hf B B Hf B B Hf B B Hf B B Hf B B Hf B B Hf B B Hf B B Hf B B Hf B B Hf B B Hf B B Hf B B Hf B B Hf B B Hf B B Hf B B Hf B B Hf B B Hf B B Hf B B Hf B B Hf B B Hf B", "substrate_atoms": 36, "positions_from_the_learned_potential_A": [[0.0, 2.49, 7.33], [2.16, 1.25, 9.01], [0.0, 0.0, 10.97], [0.0, 2.49, 12.89], [2.16, 1.25, 14.58], [0.0, 0.0, 17.13], [-0.02, 2.46, 18.78], [2.26, 1.25, 20.77], [-0.03, 0.28, 22.35], [-2.16, 6.23, 7.33], [0.0, 4.99, 9.01], [-2.16, 3.74, 10.97], [-2.16, 6.23, 12.89], [0.0, 4.98, 14.58], [-2.16, 3.74, 17.13], [-2.12, 6.21, 18.66], [-0.01, 4.89, 20.73], [6.4, 3.68, 22.29], [4.32, 2.49, 7.33], [6.48, 1.25, 9.01], [4.32, 0.0, 10.97], [4.32, 2.49, 12.89], [6.47, 1.25, 14.58], [4.32, 0.0, 17.13], [4.29, 2.57, 18.67], [6.4, 1.18, 20.79], [-0.19, 7.19, 22.76], [2.16, 6.23, 7.33], [4.32, 4.99, 9.01], [2.16, 3.74, 10.97], [2.16, 6.23, 12.89], [4.32, 4.98, 14.58], [2.16, 3.74, 17.13], [2.13, 6.22, 18.65], [4.35, 5.07, 20.8], [2.29, 3.7, 22.28], [0.04, 1.57, 35.87], [-0.35, 3.89, 35.59], [7.07, 1.79, 35.35], [6.51, 0.82, 33.81], [0.11, 1.69, 33.44], [-0.25, 4.07, 33.13], [-0.79, 3.12, 31.67], [6.62, 1.02, 31.32], [0.24, 1.92, 30.96], [-0.31, 0.97, 29.53], [-0.66, 3.35, 29.17], [6.76, 1.26, 28.81], [1.03, 3.29, 27.37], [-0.18, 1.19, 27.02], [-0.53, 3.57, 26.67], [-1.08, 2.61, 25.17], [1.14, 3.5, 24.89], [-0.05, 1.4, 24.57], [6.08, 3.06, 35.87], [-2.94, 5.39, 35.59], [4.48, 3.29, 35.35], [3.92, 2.31, 33.81], [6.15, 3.19, 33.44], [-2.84, 5.56, 33.13], [5.25, 4.62, 31.67], [4.04, 2.52, 31.32], [6.28, 3.41, 30.96], [5.73, 2.46, 29.53], [5.38, 4.85, 29.17], [4.17, 2.75, 28.82], [-1.56, 4.79, 27.37], [5.86, 2.69, 27.02], [5.51, 5.07, 26.67], [4.95, 4.11, 25.19], [-1.43, 5.0, 24.86], [5.97, 2.88, 24.55], [3.49, 4.56, 35.87], [3.11, 6.88, 35.59], [1.89, 4.78, 35.35], [1.33, 3.81, 33.81], [3.56, 4.68, 33.44], [3.21, 7.06, 33.13], [2.66, 6.11, 31.67], [1.45, 4.01, 31.32], [3.69, 4.91, 30.96], [3.14, 3.96, 29.53], [2.79, 6.35, 29.17], [1.58, 4.24, 28.82], [4.49, 6.29, 27.37], [3.27, 4.18, 27.04], [2.92, 6.57, 26.66], [2.37, 5.62, 25.16], [4.6, 6.47, 24.89], [3.38, 4.38, 24.61], [2.63, 0.07, 35.87], [2.24, 2.4, 35.59], [1.03, 0.3, 35.35], [-3.85, 6.8, 33.81], [2.7, 0.2, 33.44], [2.34, 2.57, 33.13], [1.8, 1.63, 31.67], [-3.73, 7.0, 31.32], [2.83, 0.42, 30.96], [-2.04, 6.95, 29.53], [1.93, 1.86, 29.17], [-3.6, 7.23, 28.82], [3.63, 1.81, 27.38], [-1.91, 7.17, 27.05], [2.06, 2.07, 26.67], [1.52, 1.13, 25.16], [3.75, 1.99, 24.86], [-1.79, 7.34, 24.61], [0.9, 6.05, 35.87], [4.83, 0.9, 35.59], [-0.69, 6.28, 35.35], [-1.26, 5.3, 33.81], [0.97, 6.18, 33.44], [4.93, 1.08, 33.13], [4.39, 0.13, 31.67], [-1.14, 5.51, 31.32], [1.1, 6.4, 30.96], [0.55, 5.45, 29.53], [4.52, 0.37, 29.18], [-1.01, 5.74, 28.82], [6.22, 0.31, 27.38], [0.68, 5.68, 27.05], [4.65, 0.6, 26.69], [-0.23, 7.09, 25.34], [6.31, 0.51, 24.84], [0.77, 5.87, 24.62]], "relaxed_positions_A": [[0.0, 2.49, 7.33], [2.16, 1.25, 9.01], [0.0, 0.0, 10.97], [0.0, 2.49, 12.89], [2.16, 1.25, 14.58], [0.0, 0.0, 17.13], [0.01, 2.47, 18.79], [2.33, 1.25, 20.82], [0.07, 0.31, 22.47], [-2.16, 6.23, 7.33], [0.0, 4.99, 9.01], [-2.16, 3.74, 10.97], [-2.16, 6.23, 12.89], [0.0, 4.98, 14.58], [-2.16, 3.74, 17.13], [-2.15, 6.22, 18.62], [-0.08, 4.98, 20.65], [6.48, 3.7, 22.35], [4.32, 2.49, 7.33], [6.48, 1.25, 9.01], [4.32, 0.0, 10.97], [4.32, 2.49, 12.89], [6.47, 1.25, 14.58], [4.32, 0.0, 17.13], [4.32, 2.57, 18.68], [6.44, 1.19, 20.96], [-0.13, 7.12, 22.91], [2.16, 6.23, 7.33], [4.32, 4.99, 9.01], [2.16, 3.74, 10.97], [2.16, 6.23, 12.89], [4.32, 4.98, 14.58], [2.16, 3.74, 17.13], [2.15, 6.23, 18.64], [4.29, 4.98, 20.96], [2.09, 3.69, 22.23], [0.09, 1.51, 36.01], [-0.3, 3.83, 35.74], [7.13, 1.73, 35.5], [6.56, 0.76, 33.96], [0.16, 1.63, 33.59], [-0.19, 4.01, 33.28], [-0.74, 3.07, 31.82], [6.68, 0.96, 31.46], [0.29, 1.86, 31.11], [-0.26, 0.91, 29.67], [-0.61, 3.29, 29.3], [6.81, 1.19, 28.95], [1.08, 3.23, 27.49], [-0.13, 1.12, 27.13], [-0.49, 3.5, 26.78], [-1.04, 2.54, 25.3], [1.21, 3.43, 24.98], [0.01, 1.35, 24.68], [6.13, 3.01, 36.01], [-2.88, 5.33, 35.74], [4.54, 3.23, 35.5], [3.97, 2.25, 33.96], [6.2, 3.13, 33.59], [-2.78, 5.5, 33.28], [5.3, 4.56, 31.82], [4.09, 2.46, 31.46], [6.33, 3.35, 31.11], [5.78, 2.4, 29.67], [5.43, 4.79, 29.31], [4.22, 2.68, 28.96], [-1.51, 4.72, 27.5], [5.91, 2.62, 27.16], [5.56, 4.99, 26.79], [4.99, 4.04, 25.32], [-1.39, 4.93, 24.99], [6.01, 2.81, 24.68], [3.54, 4.5, 36.01], [3.16, 6.82, 35.74], [1.95, 4.72, 35.5], [1.38, 3.75, 33.96], [3.61, 4.62, 33.59], [3.26, 7.0, 33.28], [2.71, 6.06, 31.82], [1.5, 3.95, 31.46], [3.74, 4.85, 31.11], [3.19, 3.9, 29.67], [2.84, 6.28, 29.31], [1.62, 4.17, 28.96], [4.53, 6.22, 27.49], [3.32, 4.11, 27.18], [2.96, 6.49, 26.77], [2.41, 5.54, 25.29], [4.65, 6.4, 25.01], [3.43, 4.3, 24.77], [2.68, 0.02, 36.01], [2.29, 2.34, 35.74], [1.08, 0.24, 35.5], [-3.8, 6.74, 33.96], [2.75, 0.14, 33.59], [2.39, 2.52, 33.28], [1.85, 1.57, 31.82], [-3.68, 6.94, 31.46], [2.88, 0.36, 31.11], [-1.99, 6.89, 29.67], [1.98, 1.8, 29.3], [-3.55, 7.17, 28.96], [3.67, 1.74, 27.49], [-1.86, 7.1, 27.17], [2.11, 2.01, 26.78], [1.57, 1.05, 25.29], [3.8, 1.93, 24.98], [-1.74, 7.28, 24.71], [0.96, 6.0, 36.01], [4.88, 0.84, 35.74], [-0.64, 6.22, 35.5], [-1.21, 5.24, 33.96], [1.02, 6.12, 33.59], [4.98, 1.02, 33.28], [4.44, 0.08, 31.82], [-1.09, 5.45, 31.46], [1.15, 6.34, 31.11], [0.6, 5.39, 29.67], [4.57, 0.3, 29.3], [-0.96, 5.67, 28.95], [6.27, 0.24, 27.49], [0.73, 5.61, 27.17], [4.7, 0.52, 26.8], [-0.19, 7.0, 25.47], [6.35, 0.44, 24.95], [0.82, 5.8, 24.72]], "largest_force_eV_per_A": 0.037}, "notes_on_the_results": {"warnings": ["Sb₂Te has few states at its Fermi level, which its faces, strain or doping can therefore move, and it's calculated without spin–orbit coupling. On this k-mesh its slab shows a gap of 0.13 eV, within which that level is unsure, and the standard errors allow half of it."]}, "run_times": ["structure search with the learned potential PET-MAD and D3 (126 atoms): 165 s on 16 vCPUs (AMD EPYC).", "r²SCAN+rVV10 relaxation of a slab in our DFT code, 5 runs (36 to 126 atoms): 16 to 287 s each on 16 vCPUs (AMD EPYC).", "r²SCAN+rVV10 single point of a slab in our DFT code, 2 runs (126 atoms): 333 to 381 s each on 60 vCPUs (AMD EPYC, Intel Xeon).", "r²SCAN+rVV10 single point of a slab in our DFT code, 3 runs (36 to 90 atoms): 62 to 353 s each on 16 vCPUs (AMD EPYC)."]}